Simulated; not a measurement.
{"formula": "BaBi2SnS6", "space_group": "R3", "property": "Raman spectrum", "method": {"name": "harmonic modes at Γ, from force constants by displacements in r²SCAN+rVV10, and Born charges and Raman tensors by perturbation theory in r²SCAN, with Placzek's formula for a powder's areas at 532 nm and 300 K, off resonance", "program": "The DFT code, with our own scripts for the modes, their symmetries and their areas", "known_error": "In our tests on 40 insulators, half of 110 measured Raman lines were met within 1.4%, and nine in ten within 7%; the line of largest area was the one that is measured strongest in 8 of 10 crystals (whose spectra we took from memory), and no efficiency was set against a measured one."}, "notes": ["Strongest means of largest area. Widths aren't calculated, and a narrow line may stand taller.", "Only a few kinds of bond are examined in naming a mode's motion, so it may also stretch others.", "Polar modes are given at their transverse frequencies, with only the Raman area that is scattered within about 15 cm⁻¹ of those. Their longitudinal and oblique waves scatter at other frequencies, and are left out of the lines, the total and the shares.", "The vibrations are calculated without spin–orbit coupling, which can shift them with such heavy atoms.", "Stability away from Γ wasn't calculated.", "The remaining notes are on the crystal's structure and ground state.", "Without spin–orbit coupling, the gap in r²SCAN+rVV10 of a compound of Pb, Bi or Po can be far wider than the real one, as it is in PbTe and Bi₂Te₃.", "With spin–orbit coupling a gap in r²SCAN+rVV10 is usually too narrow, so it needn't be nearer the real one than the gap without."], "caution": "Some of these results are doubtful; see the notes after them.", "values": {"lines_allowed_by_symmetry": 18, "strongest_line_cm-1": 53, "strongest_line_percent_of_area": 16, "strongest_line_efficiency_1e-9_per_cm_per_sr": 5300, "total_efficiency_1e-9_per_cm_per_sr": 34000, "lines": [{"frequency_cm-1": 53, "symmetry": "A", "area_percent_of_strongest": 40, "kinetic_energy_and_motion": "Ba 44%, Bi 31%"}, {"frequency_cm-1": 53, "symmetry": "E", "area_percent_of_strongest": 100, "kinetic_energy_and_motion": "Bi 69%, Ba 15%"}, {"frequency_cm-1": 71, "symmetry": "A", "area_percent_of_strongest": 29, "kinetic_energy_and_motion": "Bi 49%, Ba 25%, Sn 22%"}, {"frequency_cm-1": 81, "symmetry": "E", "area_percent_of_strongest": 46, "kinetic_energy_and_motion": "Ba 43%, Bi 34%, S 16%"}, {"frequency_cm-1": 90, "symmetry": "A", "area_percent_of_strongest": 29, "kinetic_energy_and_motion": "Bi 50%, S 40%; stretches Bi–S"}, {"frequency_cm-1": 105, "symmetry": "E", "area_percent_of_strongest": 96, "kinetic_energy_and_motion": "S 61%, Sn 23%"}, {"frequency_cm-1": 127, "symmetry": "A", "area_percent_of_strongest": 12, "kinetic_energy_and_motion": "S 99%"}, {"frequency_cm-1": 129, "symmetry": "E", "area_percent_of_strongest": 32, "kinetic_energy_and_motion": "S 42%, Bi 34%"}, {"frequency_cm-1": 158, "symmetry": "E", "area_percent_of_strongest": 29, "kinetic_energy_and_motion": "S 82%"}, {"frequency_cm-1": 162, "symmetry": "A", "area_percent_of_strongest": 57, "kinetic_energy_and_motion": "S 78%"}, {"frequency_cm-1": 180, "symmetry": "A", "area_percent_of_strongest": 8, "kinetic_energy_and_motion": "S 58%, Sn 21%, Bi 21%; stretches Bi–S"}, {"frequency_cm-1": 189, "symmetry": "E", "area_percent_of_strongest": 45, "kinetic_energy_and_motion": "S 88%; stretches Bi–S"}, {"frequency_cm-1": 211, "symmetry": "E", "area_percent_of_strongest": 20, "kinetic_energy_and_motion": "S 90%; stretches Sn–S"}, {"frequency_cm-1": 239, "symmetry": "A", "area_percent_of_strongest": 8, "kinetic_energy_and_motion": "S 89%; stretches Sn–S"}, {"frequency_cm-1": 263, "symmetry": "E", "area_percent_of_strongest": 16, "kinetic_energy_and_motion": "S 95%; stretches Sn–S and Bi–S"}, {"frequency_cm-1": 271, "symmetry": "E", "area_percent_of_strongest": 15, "kinetic_energy_and_motion": "S 97%; stretches Bi–S"}, {"frequency_cm-1": 291, "symmetry": "A", "area_percent_of_strongest": 55, "kinetic_energy_and_motion": "S 98%; stretches Sn–S"}, {"frequency_cm-1": 316, "symmetry": "A", "area_percent_of_strongest": 1, "kinetic_energy_and_motion": "S 99%; stretches Bi–S"}], "optical_modes_by_where_symmetry_allows_them": {"Raman and infrared": "9A + 9E"}, "mean_electronic_permittivity": 9.43}, "structure": {"cell": {"a": 7.082, "c": 18.831}, "sites": [["Ba", "3a", 0, 0, 0], ["Bi", "3a", 0, 0, 0.2113], ["Bi", "3a", 0, 0, 0.7272], ["Sn", "3a", 0, 0, 0.5274], ["S", "9b", 0.0311, 0.3449, 0.1231], ["S", "9b", 0.0894, 0.7219, 0.2843]], "relaxed_in": "r²SCAN+rVV10", "starting_structure": "a calculated one from the Alexandria database"}, "ground_state": {"method": "r²SCAN+rVV10", "program": "dft", "energy_above_hull_meV_per_atom": 112, "magnetic_order": "none"}, "notes_on_the_results": {"notes": ["The line at 105 cm⁻¹ is 96% as strong as the strongest, so a small error could make them change places.", "A spectrum might not resolve the strongest and the line at 53.0 cm⁻¹. As one line, they would have an efficiency of 7384 × 10⁻⁹ per cm and steradian, but only vibrations that symmetry makes equal count as one line here.", "For the three strongest lines, the sites with at least 15% of the kinetic energy are: Bi2 (43%), Bi1 (26%) and Ba (15%) in the E line at 53 cm⁻¹; S1 (52%) and Sn (23%) in the E line at 105 cm⁻¹; S2 (76%) in the A line at 162 cm⁻¹. An element's sites are numbered in the structure's order.", "With a least direct gap of only 1.53 eV in r²SCAN+rVV10, the Raman strengths are rough, and in our test a gap of 1.2 eV gave ZnO the wrong strongest line. They grow fast as a gap narrows, so any error in the gap shows in them, and a laser of 2.33 eV that is near the real gap, or above it, gives other strengths, by resonance."]}, "run_times": {"this_property": ["r²SCAN+rVV10 finite-difference Γ-point phonons with their ground state (10 atoms, 4×4×4 k-mesh): 99 s on 16 vCPUs (Intel Xeon).", "r²SCAN DFPT permittivity and Born charges with their ground state (10 atoms, 4×4×4 k-mesh, further k-points of its own for the field's response): 53 s on 16 vCPUs (Intel Xeon).", "r²SCAN DFPT Raman tensors and χ⁽²⁾ with their ground state (10 atoms, 4×4×4 k-mesh, 6×6×6 k-mesh for the density and further k-points of its own for the field's response): 5.6 min on 16 vCPUs (Intel Xeon).", "Together these used 2.2 vCPU-hours."]}}